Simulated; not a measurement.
{"formula": "Sr3Fe2HfO9", "space_group": "P-3m1", "property": "magnetic moments under pressure", "method": {"name": "r²SCAN+U (U = 2.5 eV on Fe), from cells of slightly less and more volume with the shape and atoms relaxed, at 0 K", "program": "dft", "known_error": "In our tests of r²SCAN on three strongly magnetic metals, the net moment's fall with pressure was within 12% of the measured one in two of them, but three times too small in YFe₂, and in 29 crystals whose d ln m/d ln V was 1 or more, another meta-GGA found no magnetic order in half, and typically differed by a factor of two in the rest."}, "notes": ["The values leave out spin–orbit coupling.", "The remaining notes are on the crystal's structure and ground state.", "r²SCAN+U can choose the wrong magnetic order, or give one to a crystal that really has none."], "caution": "The crystal's structure or ground state is in some doubt; see the notes after the results.", "values": {"log_moment_slope_with_log_volume": 0.31, "hydrostatic_bulk_modulus_GPa": 162}, "structure": {"cell": {"a": 5.564, "c": 6.826}, "sites": [["Sr", "1a", 0, 0, 0], ["Sr", "2d", "1/3", "2/3", 0.3216], ["Fe", "2d", "1/3", "2/3", 0.8372], ["Hf", "1b", 0, 0, 0.5], ["O", "3e", 0.5, 0, 0], ["O", "6i", 0.1714, 0.8286, 0.6755]], "relaxed_in": "r²SCAN+U (U = 2.5 eV on Fe)", "starting_structure": "a calculated one from the Alexandria database"}, "ground_state": {"method": "r²SCAN+U", "program": "dft", "energy_above_hull_meV_per_atom": 29, "magnetic_order": "ferromagnetic"}, "notes_on_the_results": {"notes": ["With 2% less and more volume (steps of 0.02 in ln V), and the shape and atoms relaxed, in the same magnetic order, the pressure changes by +3.40 and −3.09 GPa, which is a bulk modulus of 162 GPa. Each 1% of volume changes a by 0.33% and c by 0.34%.", "The integral of the spin density's size, which is 0.58 μB per atom, changes by −0.60% when squeezed and by +0.65% when stretched, so d ln m/d ln V is 0.31. The net moment doesn't change.", "The remaining notes are on the crystal's structure and ground state.", "The Fe ions lie on a symmetry axis and, by a rough count from the net moment, may have their d level partly filled, and no run started from a Jahn–Teller distortion that alternates from ion to ion. So r²SCAN+U could have missed a gap that needs such a distortion, or an order of the orbitals or charges.", "The crystal comes out as a metal with its U, which suits insulators: a U favours moments, and an order of charges or orbitals that would open a gap can be missed."]}, "run_times": {"this_property": ["r²SCAN+U relaxation in a fixed cell, 5 runs (15 atoms, 486 k-points, spin-polarised): from 21 s (2 steps) to 48 s (5 steps) on 16 vCPUs (AMD EPYC), summing to 2.9 min."]}}